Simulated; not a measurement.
{"material": "amorphous SiO₂/largely crystalline HfO₂ with an oxide layer of 50% Al and 50% Be, at 3.6×10¹⁴ cations/cm²", "family": "thinner and thicker dipole layers between amorphous silica and largely crystalline hafnia", "design": {"dopant": "Be", "codopant": "Al", "share": 50, "cations": 4}, "added_cations_1e14_per_cm2": {"Al": 1.81, "Be": 1.81}, "method": "Learned potentials made this structure. NEP89 quenched the two films, and PET-MAD relaxed them, and then, with every mass set to 25 u, melted the middle of the stack at 5000 K, held it at 3200 K for 4.5 ps, cooled it to 1400 K in 9 ps and then to 100 K, and relaxed it. r²SCAN at 500 eV (PAW, Γ point, dipole correction) then relaxed it for up to 12 steps, towards 0.12 eV/Å. Atoms tagged 0 stayed where the potentials put them, and those tagged 2 moved as one body. The undoped stacks' and crystalline oxides' values were calculated beforehand in the DFT code, with the same PAW files. A threshold shift is the vacuum step of a blank, which is the same stack with a layer of HfO₂, less this stack's. The blank's layer has as many cations as this one. What HSE06 adds to the blank is taken from a blank with eight. No cell was tested for whether bonds still join the silica to the hafnia.", "check_against_measurements": "At this dose the method failed its check. With La, Al and Y, mean shifts from the blank were 0.165 V off, where predicting no shift gives 0.166, though the three came out in the measured order. From the stack with no layer, which wasn't the check's zero, they were 0.05 V off. The measured values were interpolated or scaled from other doses, and the other elements and quantities are unchecked at this one. Measured with Al alone, in other stacks: +40 mV for each 10¹⁴/cm² (Suarez-Segovia et al., IEEE Electron Device Letters), and +0.12 V for 0.56 nm of its oxide (Zheng et al., IEEE Transactions on Electron Devices, 2022). No measured shift was compared for Be.", "limits": "There is no silicon channel, gate metal or fixed charge, and the layer was put at the interface by hand. The potentials have no explicit long-range electrostatics. PET-MAD's energies favour large dipoles more than r²SCAN's do, so it probably exaggerates differences between layers. The slab's free faces can set its gap. The melt's height is fixed by an assumed volume for each oxide, which the added thickness mostly repeats.", "note": "This is one small glass. Its step scatters from glass to glass by 0.6 to 1.2 V, depending on the layer, so only the mean of many is a prediction. A state's shares are as the DFT code divides it among the atoms, and another division would give other shares.", "zero_of_the_shifts": "The blank only adds HfO₂ to HfO₂, which should shift nothing, yet its vacuum step lies 0.21 ± 0.05 V from that of the stack with no layer, for an unknown cause. So the zero of these shifts is unsure by about that much, and those from the blank were mostly more negative than the measured ones.", "threshold_shift_of_all_cells_V": {"mean": 0.135, "standard_error": 0.071, "cells": 126, "mean_from_the_stack_with_no_layer": 0.341}, "r2SCAN": {"vacuum_step_hafnia_less_silica_eV": -1.369, "slab_gap_eV": 4.323, "highest_filled_state_shares": {"Si": 0.0, "O": 0.94, "Hf": 0.06, "Al": 0.0, "Be": 0.0}, "lowest_empty_state_shares": {"Si": 0.0, "O": 0.38, "Hf": 0.61, "Al": 0.0, "Be": 0.0}, "threshold_shift_V": -0.176, "largest_force_left_eV_per_angstrom": 0.084, "dopants": {"Al": {"effective_coordination_number": 4.12, "oxygen_bond_angstrom": 1.807, "share_of_its_oxygens_on_Si": 0.44, "share_of_its_oxygens_on_Hf": 0.67}, "Be": {"effective_coordination_number": 3.29, "oxygen_bond_angstrom": 1.608, "share_of_its_oxygens_on_Si": 0.43, "share_of_its_oxygens_on_Hf": 0.57}}, "Si_O_Si_bridges": 42, "oxygens_on_one_Si": 12, "O_O_bonds": 0}, "structure_from_the_learned_potentials": {"cell_angstrom": [10.5, 10.5, 27.0], "elements": "Si O Si Si Si O O O O Si O O Si O O O O O Si O O Si O O Si Si O Si O Si O O O O Si O O Si O Si O O O Si Si O Si Si Si O Si O O O Si O O O O O O O O Si O O O O O Si O O O Hf Hf Hf Hf Hf Hf O Hf O Hf O O O O O Hf Hf O O O O Hf O O O Hf O O O O O Hf O O O O Hf Hf Hf Hf O O O O O O O O Hf O Hf O O O Hf O O O O Hf O O O O Hf O Hf O O Hf O Al O Al O Be O O Be O", "tags": "111101100011101111100011001001100010010001111001001111000110010000110111121221211111212122211222211112121211212212112211112112211122112222221222111111111", "positions_angstrom": [[9.281, 8.256, 11.193], [9.942, 9.73, 11.386], [4.525, 8.033, 9.554], [1.248, 7.164, 9.778], [8.864, 7.868, 6.327], [9.522, 1.722, 12.242], [3.908, 6.178, 12.823], [5.533, 2.681, 6.664], [7.373, 4.471, 6.024], [2.384, 2.802, 8.88], [6.944, 2.342, 12.541], [9.337, 4.261, 10.25], [5.092, 6.076, 11.592], [10.433, 10.126, 8.555], [2.152, 7.544, 11.135], [8.861, 1.202, 9.789], [7.858, 8.345, 10.403], [3.188, 1.616, 9.633], [7.357, 7.527, 9.12], [9.747, 3.645, 5.375], [7.304, 3.575, 8.468], [9.928, 2.061, 5.755], [4.986, 7.594, 11.046], [5.484, 0.261, 13.276], [4.35, 5.27, 8.784], [6.373, 3.944, 7.175], [1.192, 5.552, 9.766], [0.784, 9.171, 7.543], [3.167, 4.187, 8.665], [2.628, 7.531, 12.736], [0.523, 4.531, 12.199], [6.188, 0.344, 5.645], [8.029, 0.079, 7.491], [1.421, 7.861, 8.228], [0.436, 4.353, 10.574], [2.064, 2.247, 7.416], [4.922, 0.519, 7.998], [8.384, 2.121, 13.334], [10.311, 8.581, 6.406], [8.949, 4.845, 6.157], [3.718, 6.763, 8.864], [3.246, 8.909, 13.233], [1.593, 6.869, 13.813], [8.428, 4.652, 8.991], [4.339, 0.513, 9.5], [1.906, 10.106, 6.86], [2.13, 1.106, 6.283], [9.031, 0.544, 11.255], [5.07, 1.144, 6.498], [5.334, 5.141, 7.516], [3.04, 2.526, 14.592], [5.385, 0.925, 10.665], [3.807, 9.469, 9.652], [7.521, 5.94, 9.404], [7.746, 10.481, 5.885], [3.649, 1.097, 5.7], [9.071, 6.394, 5.652], [4.908, 5.061, 10.334], [6.457, 5.776, 12.35], [9.815, 1.931, 7.384], [0.899, 1.515, 5.284], [4.042, 3.826, 14.58], [9.45, 4.824, 7.714], [9.256, 0.728, 8.323], [8.181, 7.773, 7.812], [7.981, 8.925, 5.445], [3.151, 1.255, 13.683], [7.573, 0.035, 11.745], [8.751, 1.072, 5.168], [6.25, 0.925, 12.017], [5.896, 8.078, 8.712], [1.132, 3.05, 9.89], [3.729, 6.923, 15.559], [6.974, 9.119, 21.403], [5.388, 8.115, 15.889], [8.724, 6.535, 20.304], [5.222, 1.283, 20.302], [5.195, 2.887, 16.899], [5.222, 6.532, 20.305], [1.67, 6.468, 18.056], [7.575, 5.596, 16.615], [9.053, 7.465, 12.565], [0.063, 4.656, 14.125], [4.377, 4.587, 17.423], [1.721, 10.414, 21.772], [1.822, 3.786, 18.026], [10.477, 5.126, 19.825], [0.75, 5.52, 15.834], [10.473, 9.122, 21.404], [1.722, 6.533, 20.308], [10.469, 10.376, 19.82], [1.751, 0.905, 18.13], [9.904, 3.367, 16.889], [3.471, 10.371, 19.817], [10.473, 3.869, 21.406], [6.974, 2.396, 20.014], [1.72, 2.72, 21.829], [6.759, 7.332, 17.194], [0.204, 5.098, 17.77], [5.036, 8.994, 17.835], [6.486, 8.4, 14.21], [8.724, 7.97, 21.831], [8.33, 0.995, 18.086], [5.222, 10.412, 21.774], [7.247, 9.32, 18.039], [10.474, 7.652, 20.014], [4.44, 9.976, 15.477], [2.188, 9.042, 17.196], [8.721, 10.412, 21.778], [1.683, 7.34, 15.985], [8.724, 1.284, 20.303], [3.473, 9.119, 21.402], [0.179, 9.749, 17.484], [1.722, 7.973, 21.832], [5.037, 1.375, 18.169], [7.024, 9.831, 16.202], [6.975, 10.369, 19.818], [3.472, 7.645, 20.016], [8.733, 5.829, 14.929], [9.075, 8.807, 18.174], [0.094, 8.44, 15.994], [7.507, 6.843, 13.633], [10.472, 2.404, 20.011], [3.669, 10.383, 17.469], [1.469, 3.124, 14.767], [6.974, 7.646, 20.015], [8.72, 5.162, 21.775], [1.191, 2.306, 16.788], [8.916, 5.979, 18.031], [3.259, 1.983, 16.198], [5.223, 2.72, 21.828], [3.469, 5.119, 19.822], [8.376, 1.948, 16.399], [7.145, 3.674, 16.996], [6.97, 5.12, 19.82], [3.472, 2.396, 20.014], [5.221, 5.161, 21.778], [3.471, 3.868, 21.405], [8.724, 2.72, 21.831], [1.72, 1.285, 20.3], [9.011, 3.34, 14.202], [5.223, 7.971, 21.828], [6.973, 3.868, 21.403], [1.722, 5.163, 21.785], [4.37, 5.556, 14.577], [6.041, 5.931, 15.079], [6.408, 0.221, 14.823], [6.277, 1.807, 15.629], [3.151, 4.634, 18.302], [8.157, 0.931, 14.437], [10.221, 7.508, 10.145], [3.862, 10.301, 13.807], [10.307, 0.873, 16.315]]}, "structure_after_r2SCAN": {"cell_angstrom": [10.5, 10.5, 27.0], "elements": "Si O Si Si Si O O O O Si O O Si O O O O O Si O O Si O O Si Si O Si O Si O O O O Si O O Si O Si O O O Si Si O Si Si Si O Si O O O Si O O O O O O O O Si O O O O O Si O O O Hf Hf Hf Hf Hf Hf O Hf O Hf O O O O O Hf Hf O O O O Hf O O O Hf O O O O O Hf O O O O Hf Hf Hf Hf O O O O O O O O Hf O Hf O O O Hf O O O O Hf O O O O Hf O Hf O O Hf O Al O Al O Be O O Be O", "tags": "111101100011101111100011001001100010010001111001001111000110010000110111121221211111212122211222211112121211212212112211112112211122112222221222111111111", "positions_angstrom": [[9.253, 8.22, 11.181], [9.918, 9.69, 11.391], [4.517, 8.04, 9.516], [1.228, 7.175, 9.749], [8.864, 7.868, 6.327], [9.5, 1.685, 12.247], [3.801, 6.294, 12.757], [5.533, 2.681, 6.664], [7.373, 4.471, 6.024], [2.384, 2.802, 8.88], [6.915, 2.379, 12.355], [9.327, 4.271, 10.241], [5.026, 6.1, 11.577], [10.433, 10.126, 8.555], [2.175, 7.66, 11.005], [8.861, 1.194, 9.791], [7.839, 8.347, 10.383], [3.147, 1.594, 9.634], [7.334, 7.529, 9.103], [9.747, 3.645, 5.375], [7.304, 3.575, 8.468], [9.928, 2.061, 5.755], [5.006, 7.606, 10.998], [5.403, 0.366, 13.137], [4.35, 5.27, 8.784], [6.373, 3.944, 7.175], [1.212, 5.563, 9.795], [0.784, 9.171, 7.543], [3.167, 4.187, 8.665], [2.639, 7.747, 12.587], [0.435, 4.579, 12.205], [6.188, 0.344, 5.645], [8.029, 0.079, 7.491], [1.421, 7.861, 8.228], [0.423, 4.371, 10.575], [2.064, 2.247, 7.416], [4.922, 0.519, 7.998], [8.275, 2.09, 13.231], [10.311, 8.581, 6.406], [8.949, 4.845, 6.157], [3.718, 6.763, 8.864], [3.345, 9.103, 12.968], [1.506, 7.329, 13.645], [8.418, 4.661, 8.985], [4.299, 0.501, 9.467], [1.906, 10.106, 6.86], [2.13, 1.106, 6.283], [9.022, 0.51, 11.245], [5.07, 1.144, 6.498], [5.334, 5.141, 7.516], [2.886, 2.625, 14.396], [5.408, 0.941, 10.538], [3.781, 9.465, 9.62], [7.496, 5.941, 9.391], [7.746, 10.481, 5.885], [3.649, 1.097, 5.7], [9.071, 6.394, 5.652], [4.87, 5.057, 10.342], [6.376, 5.78, 12.346], [9.815, 1.931, 7.384], [0.899, 1.515, 5.284], [3.886, 3.93, 14.445], [9.45, 4.824, 7.714], [9.256, 0.728, 8.323], [8.181, 7.773, 7.812], [7.981, 8.925, 5.445], [3.057, 1.392, 13.454], [7.546, 0.026, 11.713], [8.751, 1.072, 5.168], [6.231, 0.95, 11.894], [5.885, 8.091, 8.671], [1.134, 3.07, 9.9], [3.531, 7.071, 15.422], [6.811, 9.306, 21.166], [5.189, 8.235, 15.739], [8.561, 6.722, 20.067], [5.058, 1.47, 20.064], [5.02, 3.026, 16.659], [5.058, 6.719, 20.068], [1.501, 6.67, 17.832], [7.331, 5.686, 16.561], [8.989, 7.42, 12.541], [-0.175, 4.631, 14.087], [4.215, 4.758, 17.163], [1.557, 10.601, 21.535], [1.662, 3.991, 17.794], [10.314, 5.313, 19.588], [0.636, 5.721, 15.563], [10.31, 9.308, 21.167], [1.558, 6.72, 20.071], [10.306, 10.562, 19.583], [1.582, 1.085, 17.936], [9.784, 3.61, 16.559], [3.307, 10.557, 19.58], [10.31, 4.056, 21.169], [6.81, 2.583, 19.777], [1.557, 2.906, 21.592], [6.496, 7.424, 17.11], [0.057, 5.318, 17.526], [4.784, 9.117, 17.66], [6.365, 8.472, 14.108], [8.56, 8.157, 21.594], [8.299, 1.25, 17.914], [5.058, 10.598, 21.537], [7.015, 9.343, 17.907], [10.31, 7.839, 19.776], [4.333, 10.144, 15.289], [1.96, 9.268, 16.923], [8.557, 10.599, 21.541], [1.461, 7.594, 15.707], [8.56, 1.471, 20.066], [3.31, 9.306, 21.165], [-0.059, 9.949, 17.289], [1.559, 8.16, 21.595], [4.863, 1.537, 17.937], [6.809, 9.934, 16.111], [6.811, 10.556, 19.581], [3.308, 7.832, 19.779], [8.522, 5.833, 14.898], [8.87, 8.976, 18.029], [-0.191, 8.61, 15.834], [7.39, 6.909, 13.589], [10.309, 2.59, 19.774], [3.477, 10.548, 17.272], [1.316, 3.2, 14.586], [6.81, 7.833, 19.778], [8.556, 5.348, 21.538], [1.04, 2.472, 16.601], [8.76, 6.163, 17.841], [3.079, 2.071, 15.992], [5.059, 2.906, 21.591], [3.305, 5.305, 19.585], [8.229, 2.124, 16.198], [6.966, 3.76, 16.883], [6.807, 5.307, 19.583], [3.308, 2.583, 19.777], [5.057, 5.348, 21.541], [3.308, 4.055, 21.168], [8.561, 2.907, 21.594], [1.556, 1.472, 20.063], [8.787, 3.326, 14.136], [5.06, 8.158, 21.591], [6.809, 4.054, 21.166], [1.559, 5.349, 21.548], [4.186, 5.666, 14.535], [5.855, 6.04, 15.009], [6.219, 0.316, 14.728], [6.127, 1.96, 15.42], [2.996, 4.825, 18.066], [7.99, 0.932, 14.338], [10.195, 7.472, 10.135], [3.823, 10.472, 13.587], [10.158, 1.068, 16.09]]}, "run_times": ["melt and quench of 2 cells with the learned potential PET-MAD, 64 runs (153 atoms): 2,022 to 5,559 s each on 4 vCPUs (AMD EPYC, Intel Xeon).", "r²SCAN relaxation, 128 runs (153 atoms): 87 to 717 s each on 16 vCPUs (AMD EPYC, Intel Xeon).", "HSE06 single point, 4 runs (153 atoms): 352 to 826 s each on 16 vCPUs (AMD EPYC, Intel Xeon)."]}